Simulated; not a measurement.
{"formula": "NiCl2", "space_group": "R-3m", "property": "effective masses", "method": {"name": "r²SCAN+U+rVV10 without spin–orbit coupling or phonons, as the bare bands' conductivity masses, averaged over each edge's carriers at 300 K", "program": "The DFT code and BoltzTraP2 26.3.1"}, "notes": ["A carrier's mass is the harmonic mean over directions.", "The distance to the next band is the least at one k-point, among the states within 0.1 eV of the edge.", "The moments are held in their order, which a real crystal may have lost at 300 K. Another order, even of nearly the same energy, can halve or double a heavy mass.", "Values are capped at 50 mₑ. A heavier mass is only rough, and the interpolation's noise can make it far too light.", "These masses can depend strongly on the U, and with the same U two codes differed by a quarter in one of our tests. Real carriers in such a crystal may hop as small polarons, which are left out.", "The remaining notes are on the crystal's structure and ground state.", "In our tests on five chlorides and bromides, the gap in r²SCAN with a U was up to 1.5 eV too narrow.", "r²SCAN+U+rVV10 can choose the wrong magnetic order, or give one to a crystal that really has none."], "caution": "Some of these results are doubtful; see the notes after them.", "structure": {"cell": {"a": 3.467, "c": 17.229}, "sites": [["Ni", "3a", 0, 0, 0], ["Cl", "6c", 0, 0, 0.2562]], "relaxed_in": "r²SCAN+U+rVV10 (U = 2.4 eV on Ni)", "starting_structure": "a measured one from the Crystallography Open Database"}, "values": {"electron_mass_mₑ": 4.2, "electron_masses_by_direction_mₑ": {"in the ab plane": 2.8, "along c": "over 50"}, "electron_density_of_states_mass_mₑ": 18, "effective_density_of_conduction_states_at_300_K_per_cm3": 2e+21, "distance_to_the_next_conduction_band_of_its_spin_eV": 0.11, "hole_mass_mₑ": 2.5, "hole_masses_by_direction_mₑ": {"in the ab plane": 1.7, "along c": "over 50"}, "hole_density_of_states_mass_mₑ": 5.4, "effective_density_of_valence_states_at_300_K_per_cm3": 3.2e+20, "distance_to_the_next_valence_band_of_its_spin_eV": 0.0}, "ground_state": {"method": "r²SCAN+U+rVV10", "program": "dft", "energy_above_hull_meV_per_atom": 0, "magnetic_order": "antiferromagnetic"}, "notes_on_the_results": {"notes": ["Electrons: 2.79 mₑ in the ab plane and 240 along c, with a harmonic mean of 4.16. Their density-of-states mass, with all bands and valleys, is 18.3 mₑ. At the edge's own wavevector, the next band of its spin lies 0.32 eV higher. Among the states within 0.1 eV of the edge, that vertical distance falls to about 0.11 eV.", "Holes: 1.67 mₑ in the ab plane and 1600 along c, with a harmonic mean of 2.50. Their density-of-states mass, with all bands and valleys, is 5.41 mₑ. Two bands of one spin meet at the edge.", "The magnetic cell is twice as large as the crystal's primitive cell. That folds the bands, so the next band can be the same one, brought from another wavevector."], "on_the_method": {"known_error": "We have no test on magnets or on bands as narrow as its electrons', whose masses depend strongly on the functional and the U, and whose real carriers often hop as small polarons."}}, "run_times": {"this_property": ["r²SCAN+U+rVV10 single point with band energies, 5 runs (6 atoms, 392 k-points, spin-polarised): from 7 s (bands at 49 k-points) to 13 s (bands at 320 k-points) on 16 vCPUs (AMD EPYC), summing to 50 s.", "r²SCAN+U+rVV10 single point with band energies (6 atoms, 392 k-points, bands at 2 k-points, spin-polarised): 10 s on 4 vCPUs (AMD EPYC).", "BoltzTraP2, band interpolation and Boltzmann transport (6 atoms, 8 bands, 538 irreducible k-points): 9 s on 4 vCPUs (AMD EPYC).", "Together these used 15 vCPU-minutes."]}}